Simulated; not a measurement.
{"formula": "Cu2ZnSnSeS3", "space_group": "P1", "property": "surface energy and band edges", "of": {"face": "(1 1 -1)", "terminations": ["Cu, with SnS2 at 0.12 Å beneath it as cut", "S, with CuZn at 0.08 Å beneath it as cut"]}, "method": {"name": "r²SCAN on a slab, with HSE06 for the band edges that are marked so", "program": "dft", "known_error": "In our tests on ten faces, ionisation energies were on average 0.4 eV off in HSE06 and 0.8 in r²SCAN, and up to 1.1 and 1.7 too low (MgO), and seven faces' affinities 0.3 and 0.4 eV off on average, and up to 0.9 and 1.2; the surface energy is untested."}, "notes": ["The band edges given are the crystal's own.", "The surface stress is rough: in our test on one face of a metal, it went from 0.8 to 1.9 N/m with the mesh and the thickness.", "The cut breaks 4.7 Cu–S (2.29 Å), 2.4 Sn–Se (2.55 Å) and 2.4 Zn–S (2.35 Å) bonds per nm², for the two new faces together.", "The slab's two sides differ, so its energy and stress are their means, and any pair of numbers is in the order of the terminations.", "The slab is bare and stoichiometric. A learned potential (PET-OMat) chose its cut and starting positions, from which r²SCAN relaxed it, with its middle held. A reconstruction may have been missed.", "The values leave out spin–orbit coupling.", "The remaining notes are on the crystal's structure and ground state.", "r²SCAN puts Cu's and Ag's filled d levels too high, so such a compound's gap is typically 0.6 to 1.1 eV too narrow, and can close."], "caution": "Some of these results are doubtful; see the notes after them.", "structure": {"cell": {"a": 5.484, "b": 5.479, "c": 6.722, "alpha": 114.16, "beta": 114.22, "gamma": 89.84}, "sites": [["Cu", "1a", 0, 0, 0], ["Cu", "1a", 0.2061, 0.736, 0.4715], ["Zn", "1a", 0.4732, 0.5179, 0.9916], ["Sn", "1a", 0.7311, 0.2601, 0.4845], ["Se", "1a", 0.5979, 0.1151, 0.7468], ["S", "1a", 0.1143, 0.6496, 0.7428], ["S", "1a", 0.3364, 0.3847, 0.2277], ["S", "1a", 0.8604, 0.8702, 0.2272]], "relaxed_in": "r²SCAN", "starting_structure": "a calculated one from the Materials Project", "slab": {"atoms": 40, "thickness_A": 19.4, "surface_cell": {"a": 6.71, "b": 6.71, "gamma": 109.6}}}, "values": {"mean_surface_energy_J_per_m2": 0.55, "ionisation_energy_eV": [5.4, 5.62], "electron_affinity_eV": [5.02, 5.25], "ionisation_energy_hse06_eV": [5.63, 6.28], "electron_affinity_hse06_eV": [4.47, 5.12], "work_function_eV": [5.41, 5.64], "mean_tensile_surface_stress_averaged_over_directions_N_per_m": 0.5, "outer_atoms_move_out_from_slab_middle_A": [{"Cu": -0.56}, {"S": -0.04}]}, "ground_state": {"method": "r²SCAN", "program": "dft", "energy_above_hull_meV_per_atom": 13, "magnetic_order": "none"}, "notes_on_the_results": {"notes": ["The slab has no gap, because its faces have states of their own or charge passes between them. Moments or a larger reconstruction could open a gap and lower the energy.", "HSE06 was run on a mesh that is coarse for a slab with no gap, so its band edges are less sure.", "HSE06 changes the step in potential across the face by 0.4 eV, far more than usual, so its band edges are less sure.", "Another cut of this face gives 0.54 J/m², as the mean of its two sides."]}, "run_times": {"this_property": ["The learned potential PET-OMat, first guess at the structure, which DFT may not use (8 atoms): 6 s on 4 vCPUs (AMD EPYC).", "The learned potential PET-OMat, screening and relaxations of candidate slabs, 6 runs (at most 128 atoms): from 36 s (1 face) to 2.7 min (14 faces) on 16 vCPUs, summing to 7.8 min.", "r²SCAN single point, 40 runs: from 20 s (16 atoms, 105 k-points) to 12 min (80 atoms, 54 k-points, cell with vacuum) on 16 vCPUs (AMD EPYC), summing to 98 min.", "r²SCAN single point, 8 runs: from 34 s (8 atoms, 210 k-points) to 42 s (24 atoms, 9 k-points, cell with vacuum) on 4 vCPUs (AMD EPYC), summing to 5.1 min.", "r²SCAN relaxation in a fixed cell, 6 runs (cell with vacuum): from 55 s (24 atoms, 16 k-points, 5 steps) to 2.1 min (40 atoms, 36 k-points, 5 steps) on 16 vCPUs (AMD EPYC), summing to 8.3 min.", "HSE06 single point with band energies (8 atoms, 100 k-points, bands at 2 k-points): 38 s on 16 vCPUs (AMD EPYC).", "r²SCAN single point with band energies, 2 runs (8 atoms, bands at 1 k-point): 22 s (100 k-points) and 32 s (160 k-points) on 4 vCPUs (AMD EPYC).", "HSE06 single point, 2 runs (24 atoms, 9 k-points, cell with vacuum): 9.5 to 9.9 min each on 16 vCPUs (AMD EPYC).", "Together these used 36 vCPU-hours.", "These runs were for 11 cuts of its faces together."]}}